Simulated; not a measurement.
{"property": "XPS core-level shifts at a defect", "host": "rock-salt MgO", "formula": "MgO", "space_group": "Fm-3m", "defect": "a vacancy of O next to a vacancy of O", "symbol": "v_O–v_O(0)", "charge": 0, "series": ["Core-level shifts of the host's atoms around native defects in rock-salt MgO"], "method": "Every value is calculated by DFT, and not measured, in the plane-wave PAW program VASP 6.6.1. The cell has 160 sites, on a lattice from r²SCAN in our DFT code, with one mean-value k-point, a cutoff of 410 eV and the PAW files Mg_GW and O. The start is the lowest state of this charge in an earlier search of many sites, shapes and spins, in r²SCAN and HSE06. Its relaxation is in the meta-GGA r²SCAN, as a closed shell. That state's bonds, charges and core levels are used to choose at most three atoms, within 5.5 Å of the defect. On that structure, r²SCAN, the screened hybrid HSE06 and the GGA PBEsol give each one's binding energy as the difference of two total energies (ΔSCF), without and with a whole core hole. Its electron leaves the cell, the valence electrons relax, and the atoms and the other core electrons are held. The hole has no spin, and there is no spin–orbit coupling. Such an energy holds a constant of the PAW file, so only its shift is given, from a reference in the same supercell. Our own code aligns each cell with the perfect one by its far atoms' core levels, and takes out the potential of a charged defect's images, as Kumagai and Oba's point charges (Phys. Rev. B 89, 195205) in the crystal's calculated static permittivity. Bader charges are from critic2, with the smooth valence density summed in the whole density's basins, so they can differ from all-electron ones. The warm-ups start from neutral atoms' density, which in a charged cell draws a harmless warning from VASP's mixer (BRMIX).", "definitions": "A positive shift is to a higher binding energy. It's that between two peaks of one sample, with one Fermi level, in the limit of few defects. A defect that moves the Fermi level also moves all the peaks together, which isn't counted. A charged defect's own potential is counted, with no screening by free carriers or by a nearby defect of the other sign. The initial-state part is from the Kohn–Sham core level in the ground state, and the screening part is the rest, which is negative where the electrons screen the hole better than at the reference. The final state is the one that an SCF with a closed shell reached, and there are no satellites, widths or intensities. Few atoms lie beside a dilute defect, so a shift doesn't show that its peak could be seen. A small v is a vacancy.", "lab_check": "This method missed its lab check, whose mark was a mean miss of 25%. On 36 shifts of a host's atom with one or two known bonds changed, r²SCAN's mean miss was 0.63 eV, or 56% of the measured shifts' mean size (59% in HSE06 and 52% in PBEsol). Of the 34 that were measured at 0.3 eV or more, it gave 33 the right sign and 1 almost no shift, but it gave the smaller shift of Si–H in silicon the wrong sign. All are lines of O, C, Si, Ge or As, so no metal's line was checked, and none was measured at a lone defect in a bulk crystal. They are of the same bond at a surface, at an interface or in a film, where its strain, screening and charge differ. Our shift was too large in 13 of the 14 where our defect was charged (mostly O–H), and too small in 15 of the 22 where it was neutral. On 6 shifts between two forms of a guest, mostly in heavily doped or implanted samples, r²SCAN's mean miss was 2.55 eV (89%), with every sign right. Most of that miss is from two shifts in SiO₂ between forms of opposite charge, which it made about 2.5 times too large.", "known_error": "In our tests in r²SCAN, a cell about twice as large moved 35 shifts at 16 charged defects by a mean 0.02 eV (1.5% of their mean size) and at most 0.08, and 12 shifts at 6 neutral ones by a mean 0.04 eV (6%) and at most 0.15, at a deep defect in silicon. A cutoff of 600 eV with harder PAW files for the light elements moved 20 shifts by a mean 0.01 eV (0.7%). Like atoms' core levels in the perfect cells differ by up to 0.04 eV, and mostly by under 0.01, so a shift of under 0.1 eV means little. Searching 61 defects again, with three times the random moves, found a lower state at 7 of their 183 stable charges (4%).", "notes": ["In r²SCAN 2.52 electrons lie in Bader basins with no nucleus, in the vacancy or in bonds, and no atom's charge counts them.", "In our test on one pair of gas molecules, the frozen core of this PAW file for Mg made the Mg 2p shift 13% larger than all-electron ΔSCF's in PySCF."], "lines": [{"line": "Mg 2p", "atom": "Mg1", "which": "the Mg whose bonds the defect changes most, or one of several such, which is on or near a site of its own, 2.1 Å from the nearest part of the defect", "neighbours_in_r²SCAN": "4 O at 2.10 to 2.12 Å", "Bader_charge_in_r²SCAN_e": 1.58, "against": "the line of Mg in the perfect crystal", "shift_eV": {"r²SCAN": -0.71, "HSE06": -0.65, "PBEsol": -0.59}, "agreement_between_methods": "The three methods agree on the sign. They span 0.12 eV, or 18% of their mean size.", "parts_in_r²SCAN_eV": {"initial_state": -0.05, "screening": -0.66}, "alignment_and_images_included_in_r²SCAN_eV": -0.07, "reference_sites_in_r²SCAN": [{"neighbours": "6 O at 2.10 Å", "Bader_charge_e": 1.67}]}, {"line": "O 1s", "atom": "O11", "which": "of the O at and around the defect, the one with the largest initial-state shift, which is on or near a site of its own, 3.0 Å from the nearest part of the defect", "neighbours_in_r²SCAN": "6 Mg at 2.10 to 2.11 Å", "Bader_charge_in_r²SCAN_e": -1.68, "against": "the line of O in the perfect crystal", "shift_eV": {"r²SCAN": -0.11, "HSE06": -0.11, "PBEsol": -0.1}, "agreement_between_methods": "The three methods don't settle the sign, as at least one is within 0.1 eV of zero. They span 0.01 eV, or 9% of their mean size.", "parts_in_r²SCAN_eV": {"initial_state": 0.04, "screening": -0.15}, "alignment_and_images_included_in_r²SCAN_eV": -0.07, "reference_sites_in_r²SCAN": [{"neighbours": "6 Mg at 2.10 Å", "Bader_charge_e": -1.67}]}], "structure_in_r²SCAN": {"shape": "A 6-fold site of O is empty. A 6-fold site of O is empty. The two empty sites are 2.97 Å apart.", "largest_force_eV_per_Å": 0.03, "triplet_above_the_closed_shell_at_this_structure_and_k_point_eV": 2.68, "nearest_and_most_shifted_atoms": {"columns": "atom, x, y and z (Å from the defect's middle), Bader charge (e), and initial-state shift (eV; Mg 2p and O 1s) from its own site in the perfect crystal, or for one of the defect's own atoms from its reference", "rows": ["Mg1 -1.063 0.000 -1.065 +1.58 -0.05", "Mg2 1.065 0.000 1.065 +1.58 -0.05", "Mg3 1.047 2.116 -1.047 +1.63 +0.03", "Mg4 -1.047 -2.116 1.047 +1.63 +0.03", "Mg5 -1.047 2.117 1.047 +1.63 +0.03", "Mg6 1.049 -2.118 -1.047 +1.63 +0.03", "Mg7 1.054 0.001 -3.173 +1.63 +0.00", "Mg8 -3.173 0.000 1.054 +1.63 +0.00", "Mg9 3.173 0.000 -1.054 +1.63 +0.01", "Mg10 -1.055 0.000 3.175 +1.63 +0.00", "O11 -1.055 0.001 -3.160 -1.68 +0.04", "O12 -3.160 2.108 1.049 -1.68 +0.02", "O13 3.160 0.000 1.057 -1.68 +0.04", "O14 -3.160 -2.108 1.050 -1.68 +0.02", "O15 1.056 0.001 3.161 -1.68 +0.04", "O16 1.050 -2.108 -3.160 -1.68 +0.02", "O17 -3.160 0.001 -1.058 -1.68 +0.04", "O18 -1.059 -2.122 -1.059 -1.70 +0.03"]}, "primitive_cell_Å": ["2.1019 -2.1019 0.0000", "-2.1019 0.0000 -2.1019", "2.1019 2.1019 0.0000"], "supercell_matrix": [[1, 4, 5], [-1, -2, 3], [3, -2, -1]], "nearest_image_Å": 12.6}, "run_times": ["r²SCAN relaxation in VASP, with core levels and a triplet's single point (158 atoms): 505 s on 16 vCPUs (AMD EPYC).", "r²SCAN relaxation of the perfect cell in VASP, with core levels and Bader charges (160 atoms): 262 s on 16 vCPUs (AMD EPYC).", "r²SCAN single point in VASP, and its Bader charges in critic2, 2 runs (158 to 160 atoms): 236 to 300 s each on 16 vCPUs (AMD EPYC, Intel Xeon).", "r²SCAN single points without a core hole and with each, in VASP, from a semilocal warm-up, 3 runs (158 to 160 atoms): 244 to 534 s each on 16 vCPUs (AMD EPYC).", "HSE06 single point without a core hole, in VASP, from a semilocal warm-up, 2 runs (158 to 160 atoms): 462 to 734 s each on 16 vCPUs (AMD EPYC).", "HSE06 single point with a core hole, in VASP, from a semilocal warm-up, 4 runs (158 to 160 atoms): 386 to 730 s each on 16 vCPUs (AMD EPYC).", "PBEsol single points without a core hole and with each, in VASP, from a semilocal warm-up, 3 runs (158 to 160 atoms): 115 to 225 s each on 16 vCPUs (AMD EPYC).", "PBEsol single point without a core hole, in VASP, from a semilocal warm-up (160 atoms): 59 s on 16 vCPUs (AMD EPYC)."]}